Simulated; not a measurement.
{"material": "amorphous Si₆₄Y₃₆ oxynitride with 6% N", "family": "silicate, aluminate and oxynitride glasses", "design": {"Al": 0, "Mg": 0, "Sr": 0, "La": 0, "Y": 36, "Sc": 0, "Ta": 0, "Ti": 0, "nitrogen": 6}, "nominal_atomic_percent": {"Si": 23.13, "Y": 13.01, "O": 60.03, "N": 3.83}, "method": "A learned potential (a NEP fitted to r²SCAN) cooled 16 melts of about 400 atoms from 3930 K at 7 K/ps in LAMMPS. Anions were kept from pairing in the melts, and any percentage of N in the name is of the anions. The densities and neighbours are the potential's, at 300 K, over the 16 that stayed amorphous. The mean coordination counts the anions around a cation, which lie within 2.1 Å of Si and 3 Å of Y, or 0.1 Å more for nitrogen. The neighbours are counted in the same way. The rest are means over small cells, which the potential quenched faster. r²SCAN in the DFT code relaxed the atoms without spin, in a cell whose volume the potential had set, and HSE06 was run on the result. A gap lies between a cell's highest filled and lowest empty levels at Γ, so tail and defect states count. The formation energy is from the elements' crystals and O₂ and N₂ molecules, with no correction. The quench is many orders of magnitude faster than any real melt's, and the glass has no hydrogen or pores, so a deposited film may be denser or lighter. This composition may crystallise, unmix or lose nitrogen when it is really melted.", "check_against_measurements": {"summary": "This method's density was compared with 56 measurements on bulk silicate, aluminate and oxynitride glasses, of which 23 were new after the potential's last refit. It was 4% low on average and 11% low at worst, in the only glass with Ta, and a change between two glasses was off by 3.7% (root mean square). Only one glass had Ti, and every one with nitrogen also had Mg, Sr, Sc, Y or La. The number density is the same quantity over the known mean mass, so it has the same errors. No deposited film was compared, and nor was any gap, formation energy or coordination number.", "properties": {"density": {"bar": "met", "least_change_taken_as_resolved": "8%"}, "number density": {"bar": "met", "least_change_taken_as_resolved": "8%"}}}, "density_g_per_cm3": {"mean": 3.407, "standard_error": 0.012}, "atoms_per_nm3": {"mean": 72.747, "standard_error": 0.257}, "mean_coordination": {"mean": 4.907, "standard_error": 0.008}, "formation_energy_ev_per_atom": {"mean": -3.106, "standard_error": 0.012}, "r2scan_gap_ev": {"mean": 4.225, "standard_error": 0.16}, "hse06_gap_ev": {"mean": 5.172, "standard_error": 0.171}, "each_glass_density_g_per_cm3": [3.353, 3.359, 3.414, 3.462, 3.413, 3.31, 3.459, 3.408, 3.379, 3.37, 3.483, 3.405, 3.457, 3.425, 3.455, 3.367], "neighbours": {"Si": {"O": {"number": 3.628, "distance_angstrom": 1.637}, "N": {"number": 0.376, "distance_angstrom": 1.707}}, "Y": {"O": {"number": 6.204, "distance_angstrom": 2.371}, "N": {"number": 0.306, "distance_angstrom": 2.483}}}, "small_cells": {"asked": 6, "relaxed": 6, "with_hse06": 6, "whose_relaxation_ended_early": 0, "with_crystalline_order": 0}, "run_times": ["a learned potential's quench at 7 K/ps in LAMMPS, 4 melts to a run, 4 runs (399 to 401 atoms): 3,292 to 4,205 s each on 4 vCPUs (AMD EPYC).", "a learned potential's quench of 6 small cells in LAMMPS (83 atoms): 207 s on 4 vCPUs (AMD EPYC).", "r²SCAN relaxation, 6 runs (80 to 83 atoms): 30 to 98 s each on 16 vCPUs (Intel Xeon).", "r²SCAN single point, 6 runs (80 to 83 atoms): 6 to 21 s each on 16 vCPUs (AMD EPYC, Intel Xeon).", "HSE06 single point, 6 runs (80 to 83 atoms): 16 to 33 s each on 16 vCPUs (Intel Xeon)."]}